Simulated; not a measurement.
{"formula": "CaY2Se4", "space_group": "P2/m", "property": "refractive index and optical absorption", "method": {"name": "r²SCAN+rVV10 by independent particles, moved to HSE06's gap, without excitons, local fields, phonons or spin–orbit coupling", "program": "dft", "known_error": "In our tests on 54 crystals with direct gaps over 1.2 eV, it missed the refractive index measured below the gap by 3% on average, while Abbe numbers were about a quarter too high, and absorption near the edge was often only half the measured."}, "notes": ["The onsets share the error of HSE06's gap. In our tests on 150 semiconductors to which it gave 1 to 4 eV, HSE06 missed the measured gap by 0.3 eV on average, and was up to about 1 eV too narrow in ionic ones.", "The remaining notes are on the crystal's structure and ground state.", "The gap in r²SCAN+rVV10 is typically 20 to 30% too narrow, by our tests."], "caution": "Some of these results are doubtful; see the notes after them.", "values": {"refractive_index_at_long_wavelengths": 2.43, "electronic_permittivity": 5.92, "refractive_index_at_589_nm": 2.62, "refractive_index_at_589_nm_by_polarisation": {"at 30° from c": 2.53, "along b": 2.64, "at 12° from a": 2.69}, "birefringence_at_long_wavelengths": 0.111, "birefringence_at_589_nm": 0.164, "abbe_number": null, "onset_of_direct_absorption_at_1_per_μm_eV": 3.03, "onset_above_band_gap_eV": 1.1, "onset_of_direct_absorption_at_10_per_μm_eV": 3.28, "direct_absorption_at_589_nm_per_μm": 0.024, "efficiency_of_an_ideal_solar_cell_0.5_μm_thick_by_direct_absorption_percent": 3.7}, "structure": {"cell": {"a": 7.016, "b": 4.116, "c": 7.132, "beta": 108.1}, "sites": [["Ca", "1a", 0, 0, 0], ["Y", "1f", 0, 0.5, 0.5], ["Y", "1g", 0.5, 0, 0.5], ["Se", "2m", 0.2419, 0, 0.7342], ["Se", "2n", 0.258, 0.5, 0.2563]], "relaxed_in": "r²SCAN+rVV10", "starting_structure": "a calculated one, made by putting other elements into a structure from the Materials Project or the Crystallography Open Database and relaxing it with the learned potential PET-OMat"}, "ground_state": {"method": "r²SCAN+rVV10", "program": "dft", "energy_above_hull_meV_per_atom": 17, "magnetic_order": "none"}, "notes_on_the_results": {"notes": ["Every transition is moved up by 0.46 eV, which makes the least direct gap 1.93 eV, as in HSE06. That is also its band gap.", "The transition across r²SCAN+rVV10's least direct gap, at Γ, is forbidden or nearly so: its Kane energy 2|p|²/m is under 0.01 eV. The first transition at that point whose mean Kane energy is 1 eV or more lies 1.36 eV higher.", "Direct absorption that is under 1 per μm, but can still matter in a thick piece, begins at the least direct gap of 1.93 eV.", "Some polarisation reaches 1 per μm at 3.02 eV, and at 3.19 eV all of them do, a spread of 0.17 eV. The first polarisation lies at 34° from a and the last at 50° from c, 88° apart.", "Up to 9 eV, the mean ε₂, smoothed by 0.1 eV, has peaks of 8.0 at 4.0 eV and 9.0 at 6.5 eV.", "Light of 589 nm lies above the direct gap, so the index there is the real part of a complex one, which we haven't tested and which can change fast with the wavelength. The mean index rises by 0.1819 from 656 to 486 nm, for an Abbe number of 8.9, which doesn't count, since the crystal absorbs at or near those wavelengths.", "Sunlight (AM1.5G) offers 16.2 mA/cm² above the band gap of 1.93 eV, of which a film 500 nm thick on a mirror, with no reflection at its front, absorbs 2.5. With only the radiative loss of a perfect absorber with that gap, a film's efficiency would be 3.7%.", "Spin–orbit coupling, which is left out, narrows the least direct gap by 0.13 eV, and may move the onsets by as much.", "The remaining notes are on the crystal's structure and ground state.", "The crystal lies 17 meV per atom above another structure of this formula, one built by analogy with a form of CaY₂S₄, in space group Pnma."]}, "run_times": {"this_property": ["HSE06 single point with band energies (7 atoms, 80 k-points, bands at 3 k-points): 16 s on 16 vCPUs (AMD EPYC).", "r²SCAN+rVV10 single point with independent-particle optics (7 atoms, 80 k-points, 99 bands, k·p interpolation between the k-points): 50 s on 4 vCPUs (AMD EPYC).", "r²SCAN+rVV10 single point with independent-particle optics (7 atoms, 80 k-points, 1 k-point for the optics, 27 empty bands): 20 s on 4 vCPUs (AMD EPYC).", "Together these used 8.9 vCPU-minutes."]}}